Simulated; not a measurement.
{"formula": "Np(PO4)Cl", "space_group": "C2/m", "property": "relaxed structure and formation energy", "method": {"name": "r²SCAN", "program": "dft", "known_error": "On compounds of Pa to Cm in our tests, with or without rVV10, it missed over 50 measured formation enthalpies by 0.07 to 0.08 eV per atom and 147 volumes by 2.2% on average."}, "notes": ["A learned potential took the relaxation's first steps, and DFT finished it. No distortion of lower symmetry was looked for, except any that an order of spins or orbitals brings, so the crystal may be unstable against one.", "The values with spin–orbit coupling rest on a further run, with no atom moved and the spins started along c. All the others leave it out. With Pa to Cm we haven't tested the coupling's effect on the formation energy against measurement, and it can differ much between functionals and between programs.", "The hull is built from a list of measured and predicted phases of these elements, in the same method. Most of those were relaxed by a learned potential and then loosely by DFT, which in a few left the potential's cell as it was.", "In our tests the cohesive energies of Th to Cm missed by up to 1 eV per atom.", "A label such as O1 counts that element's sites, in the structure's order.", "Our list of phases has no other structure of this formula, so none was compared.", "A partly filled 5f shell has several states in r²SCAN, and a calculation can end in one that is up to 0.1 eV per atom above the lowest, with another gap and another ranking of the magnetic orders.", "The moments on neptunium are the spins alone, without the orbital moment, which opposes the spin and is usually as large or larger. The real moments on neptunium, and their order, may be quite different, or they may vanish.", "Neptunium has no stable isotope, so this crystal is radioactive.", "Its gap is called direct or indirect in the zone of the magnetic cell, which is twice as large as the crystal's primitive cell and folds its bands. r²SCAN puts the filled 5f levels of neptunium too high and the empty ones too low, so the real gap may be much wider than r²SCAN's, as it was by 1.5 to 2 eV in our tests of three dioxides.", "r²SCAN can choose the wrong magnetic order, or give one to a crystal that really has none."], "values": {"formation_energy_eV_per_atom": -2.832, "energy_above_hull_meV_per_atom": 0, "cohesive_energy_eV_per_atom": 5.75, "band_gap_eV": 1.47, "gap_is_direct": false, "least_direct_gap_eV": 1.53, "density_g_per_cm3": 5.8, "volume_Å3_per_atom": 15.03, "magnetic_order": "antiferromagnetic", "kind_of_order_is_decided_in_this_method": true, "net_moment_μB_per_formula_unit": 0.0, "formation_energy_with_spin_orbit_eV_per_atom": -2.83, "band_gap_with_spin_orbit_eV": 1.38, "dimensions_of_bonding": 3, "is_polar": false, "nearest_neighbours_Å": {"P–O": 1.51, "Np–O": 2.2, "Np–Cl": 2.69}, "neighbours": {"Np": "6 O at 2.20 to 2.56 Å and 2 Cl at 2.69 and 2.86 Å", "P": "4 O (1 at 1.51, 1 at 1.52 and 2 at 1.56 Å)", "O1": "1 P at 1.52 Å and 1 Np at 2.20 Å", "O2": "1 P at 1.51 Å and 1 Np at 2.26 Å", "O3": "1 P at 1.56 Å and 2 Np at 2.29 and 2.56 Å", "Cl": "2 Np at 2.69 and 2.86 Å (109° apart)"}, "lowest_mixture_of_other_formulas": [{"formula": "Np2O(PO4)2", "space_group": "Cmce", "share_of_atoms": 0.464, "formation_energy_eV_per_atom": -3.029, "structure_is_by_analogy": true}, {"formula": "NpP2O7", "space_group": "P2_1/c", "share_of_atoms": 0.357, "formation_energy_eV_per_atom": -2.81, "structure_is_by_analogy": true}, {"formula": "NpCl4", "space_group": "I4_1/amd", "share_of_atoms": 0.179, "formation_energy_eV_per_atom": -2.139, "structure_is_from": "the Materials Project"}], "energy_above_that_mixture_meV_per_atom": -40}, "structure": {"cell": {"a": 9.707, "b": 6.894, "c": 6.484, "beta": 104.13}, "sites": [["Np", "4i", 0.2358, 0, 0.1525], ["P", "4i", 0.365, 0, 0.7372], ["O", "4i", 0.288, 0, 0.5025], ["O", "4i", 0.4755, 0, 0.2331], ["O", "8j", 0.1853, 0.325, 0.1469], ["Cl", "4i", 0.0217, 0, 0.7618]], "relaxed_in": "r²SCAN", "before_relaxation": {"source": "a calculated one from the Alexandria database", "space_group": "C2/m", "cell": {"a": 9.75, "b": 6.949, "c": 6.534, "beta": 104.31}, "sites": [["Np", "4i", 0.2364, 0, 0.1513], ["P", "4i", 0.3635, 0, 0.736], ["O", "4i", 0.2885, 0, 0.4998], ["O", "4i", 0.4759, 0, 0.2312], ["O", "8j", 0.188, 0.3248, 0.1496], ["Cl", "4i", 0.0198, 0, 0.7649]]}}, "notes_on_the_results": {"notes": ["Through its 6 O and 2 Cl, Np shares edges with 3 Np and 1 P, and corners with 4 P. Through its 4 O, P shares an edge with 1 Np, and corners with 4 Np.", "The formation energy is relative to α-Np, black P (measured enthalpies usually start from red P or else from white P, which lies higher), O₂ molecules and Cl₂ molecules."]}, "run_times": {"relaxation_and_ground_state": ["The learned potential PET-OMat, first guess at the structure, which DFT may not use (14 atoms): 7 s on 4 vCPUs (AMD EPYC).", "r²SCAN single point, 13 runs: from 33 s (14 atoms, 36 k-points, spin-polarised, light settings) to 91 s (14 atoms, 30 k-points, spin-polarised, light settings) on 4 vCPUs (Intel Xeon), summing to 13 min.", "r²SCAN single point, 7 runs (spin-polarised): from 19 s (28 atoms, 18 k-points, light settings) to 72 s (14 atoms, 192 k-points) on 16 vCPUs (Intel Xeon), summing to 4.6 min.", "r²SCAN relaxation (14 atoms, 48 k-points, spin-polarised, 10 steps): 1.8 min on 16 vCPUs (Intel Xeon).", "r²SCAN single point with band energies, 3 runs (28 atoms, spin-polarised): from 50 s (18 k-points, bands at 13 k-points) to 2.0 min (96 k-points, bands at 79 k-points) on 16 vCPUs (Intel Xeon), summing to 4.4 min.", "r²SCAN+SOC single point with band energies (28 atoms, 18 k-points, bands at 13 k-points): 6.2 min on 16 vCPUs (Intel Xeon).", "Together these used 5.4 vCPU-hours."]}}